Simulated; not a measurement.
{"formula": "Hf3Pd4Al", "space_group": "P4/mmm", "property": "orbital make-up of the electronic states", "method": {"name": "r²SCAN, with Löwdin's projections of the states", "program": "our DFT code", "known_error": "In our tests on 61 crystals, our DFT code and VASP agreed within 0.05 eV on a centre and 1 point on a share nine times in ten, but another choice of orbitals often changes a share by 10 to 60% of itself, and typically moves a centre by 0.1 eV, or by 0.3 for an early metal's d and 0.7 for a metal's p."}, "notes": ["Our DFT code projects the states on free atoms' orbitals, made orthogonal by Löwdin's method, and our own script averages over energy, so counts and shares are approximate.", "A shell's centre is the mean energy of the middle 80% of its filled states, over all its element's atoms, and its marks are the means around their 10% and 90% points. Its count includes its share of the bonds, so a formally empty shell has one too.", "Energies are from the Fermi level, and states are counted down to −12 eV, or −17 for Hf 5d and Al 3p. A shell may have gaps between its marks, so its centre is a mean and needn't be a level. Weight in a distant band can pull a mark far out, and the centre too.", "Densities of states are of both spins, and are converged to about 5%, except beside narrow peaks and in dips. Those at the Fermi level are averaged over about 0.1 eV, so beside a steep edge they take in its tail.", "The rest of the states lies in shells that aren't named, such as most elements' outer s, or in no orbital, as between the atoms. Most metals' empty p shells aren't projected on, so their neighbours' counts and shares take in part of that weight.", "These states are calculated without spin–orbit coupling, which would split Hf 5d."], "caution": "The crystal's structure or ground state is in some doubt; see the notes after the results.", "structure": {"cell": {"a": 4.37, "c": 7.163}, "sites": [["Hf", "1a", 0, 0, 0], ["Hf", "1b", 0, 0, 0.5], ["Hf", "1c", 0.5, 0.5, 0], ["Pd", "4i", 0, 0.5, 0.2718], ["Al", "1d", 0.5, 0.5, 0.5]], "relaxed_in": "r²SCAN", "starting_structure": "a calculated one from the Alexandria database"}, "values": {"filled_shells": {"Hf 5d": {"electrons_per_atom": 2.9, "centre_eV": -2.63, "lower_mark_eV": -5.3, "upper_mark_eV": -0.3}, "Pd 4d": {"electrons_per_atom": 9.2, "centre_eV": -3.94, "lower_mark_eV": -5.2, "upper_mark_eV": -2.4}, "Al 3p": {"electrons_per_atom": 2.4, "centre_eV": -3.46, "lower_mark_eV": -6.1, "upper_mark_eV": -0.5}}, "states_at_the_fermi_level_per_eV_per_atom": 0.63, "mean_states_per_eV_per_atom_in_ranges_from_the_fermi_level": {"−1.5 to 0 eV": 0.6, "−0.3 to 0 eV": 0.73, "0 to 0.3 eV": 0.64, "0 to 1.5 eV": 0.65}, "shares_at_the_fermi_level_percent": {"Hf 5d": 54, "Pd 4d": 21, "Al 3p": 8, "the rest": 17}, "states_at_the_fermi_level_per_eV_per_atom_of_its_element": {"Hf 5d": 0.9, "Pd 4d": 0.27, "Al 3p": 0.41}}, "ground_state": {"method": "r²SCAN", "program": "our DFT code", "energy_above_hull_meV_per_atom": 86, "magnetic_order": "antiferromagnetic", "kind_of_order_is_decided_in_this_method": false}, "notes_on_the_results": {"notes": ["Within 1.5 eV of the Fermi level the density of states, per eV and atom and averaged over about 0.1 eV, is highest (0.76) at −0.40 eV. Within 1.5 eV of the Fermi level it is lowest (0.38) at the lower end of that range.", "The remaining notes are on the crystal's structure and ground state.", "The magnetic order is undecided, since the lowest states are too close to rank with confidence. DFT often gives a metal weak moments that the real one lacks, so this one's may not be real."]}, "run_times": {"this_property": ["Our DFT code, r²SCAN single point with density of states (16 atoms, 192 k-points, 1,125-point k-mesh for the density of states, spin-polarised): 64 s on 16 vCPUs (Intel Xeon)."]}}